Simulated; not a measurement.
{"formula": "ZrNi12", "space_group": "I4/mmm", "property": "orbital make-up of the electronic states", "method": {"name": "r²SCAN, with Löwdin's projections of the states", "program": "our DFT code", "known_error": "In our tests on 61 crystals, our DFT code and VASP agreed within 0.05 eV on a centre and 1 point on a share nine times in ten, but another choice of orbitals often changes a share by 10 to 60% of itself, and typically moves a centre by 0.1 eV, or by 0.3 for an early metal's d and 0.7 for a metal's p."}, "notes": ["Our DFT code projects the states on free atoms' orbitals, made orthogonal by Löwdin's method, and our own script averages over energy, so counts and shares are approximate.", "A shell's centre is the mean energy of the middle 80% of its filled states, over all its element's atoms, and its marks are the means around their 10% and 90% points. Its count includes its share of the bonds, so a formally empty shell has one too.", "Energies are from the Fermi level, and states are counted down to −12 eV, or −17 for Zr 4d. A shell may have gaps between its marks, so its centre is a mean and needn't be a level. Weight in a distant band can pull a mark far out, and the centre too.", "Densities of states are of both spins, and are converged to about 5%, except beside narrow peaks and in dips. Those at the Fermi level are averaged over about 0.1 eV, so beside a steep edge they take in its tail.", "The rest of the states lies in shells that aren't named, such as most elements' outer s, or in no orbital, as between the atoms. Most metals' empty p shells aren't projected on, so their neighbours' counts and shares take in part of that weight.", "The remaining notes are on the crystal's structure and ground state.", "r²SCAN can give a metal moments that are too large, or that the real one lacks, and can choose the wrong order."], "values": {"filled_shells": {"Zr 4d": {"electrons_per_atom": 3.0, "centre_eV": -3.04, "lower_mark_eV": -5.2, "upper_mark_eV": -0.9}, "Ni 3d": {"electrons_per_atom": 8.8, "centre_eV": -2.2, "lower_mark_eV": -4.1, "upper_mark_eV": -0.6}}, "states_at_the_fermi_level_per_eV_per_atom": 1.22, "mean_states_per_eV_per_atom_in_ranges_from_the_fermi_level": {"−1.5 to 0 eV": 2.01, "−0.3 to 0 eV": 1.33, "0 to 0.3 eV": 1.14, "0 to 1.5 eV": 0.71}, "shares_at_the_fermi_level_percent": {"Ni 3d": 90, "Zr 4d": 3, "the rest": 7}, "states_at_the_fermi_level_per_eV_per_atom_of_its_element": {"Zr 4d": 0.44, "Ni 3d": 1.19}}, "structure": {"cell": {"a": 8.02, "c": 4.63}, "sites": [["Zr", "2a", 0, 0, 0], ["Ni", "8f", 0.25, 0.25, 0.25], ["Ni", "8i", 0.3523, 0, 0], ["Ni", "8j", 0.283, 0.5, 0]], "relaxed_in": "r²SCAN", "starting_structure": "a calculated one from the Alexandria database"}, "ground_state": {"method": "r²SCAN", "program": "our DFT code", "energy_above_hull_meV_per_atom": 62, "magnetic_order": "ferromagnetic"}, "notes_on_the_results": {"notes": ["Within 1.5 eV of the Fermi level the density of states, per eV and atom and averaged over about 0.1 eV, is highest (2.72) at −0.90 eV. Within 1.5 eV of the Fermi level it is lowest (0.48) at +0.95 eV."]}, "run_times": {"this_property": ["Our DFT code, r²SCAN single point with density of states (13 atoms, 9×9×9 k-mesh, 16×16×16 k-mesh for the density of states, spin-polarised): 1.7 min on 16 vCPUs (AMD EPYC)."]}}